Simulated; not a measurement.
{"formula": "Sc2Rh3In", "space_group": "P4/mmm", "property": "optical response and colour of a metal", "method": {"name": "r²SCAN", "program": "dft", "known_error": "In our tests on 21 metals, its reflectance near 633 nm missed the measured one by 4 percentage points in the median, but by 19 to 28 in copper, TiN and AuAl₂, and in an earlier test by 38 in VN."}, "notes": ["The spectrum is that of independent particles, without local fields or spin–orbit coupling. The free electrons' damping isn't calculated, but taken as 0.1 eV. The transitions between bands are smeared by 0.1 eV, and their lifetimes, which would smooth peaks and dips, are left out.", "A reflectance is a flat surface's at normal incidence, and the colour is that of its mirror reflection in daylight. They and ε are means over polarisations. The film is free-standing and has that mean ε, and the sunlight is AM1.5G. The sphere is far smaller than the wavelength, and a value for a range is a mean over photon energy. The dip is the lowest clear local minimum from 390 to 750 nm, and its place is only rough.", "The lowest plasmon is taken as the first energy at which ε₁ rises through zero with an ε₂ under 2, or under 5 if that zero is sharp. The strongest peak of energy loss can lie far higher. Over 8 eV ε₁ often grazes zero, so the plasmon can be many eV wide, and another zero could have counted. Its energy hasn't been tested against measurement."], "caution": "The crystal's structure or ground state is in some doubt; see the notes after the results.", "structure": {"cell": {"a": 3.224, "c": 9.511}, "sites": [["Sc", "2g", 0, 0, 0.1681], ["Rh", "1c", 0.5, 0.5, 0], ["Rh", "2h", 0.5, 0.5, 0.3308], ["In", "1b", 0, 0, 0.5]], "relaxed_in": "r²SCAN", "starting_structure": "a calculated one from the Alexandria database"}, "values": {"unscreened_plasma_energy_of_free_electrons_eV": 2.94, "least_unscreened_plasma_energy_over_polarisations_eV": 1.61, "polarisation_of_plasmon_and_onset": "across c", "lowest_plasmon_eV": 12.2, "interband_onset_eV": null, "reflectance_percent": {"450 nm": 34, "550 nm": 44, "633 nm": 51, "650 nm": 52}, "permittivity_at_633_nm": {"ε1": -2.1, "ε2": 14}, "dip_in_reflectance": {"wavelength_nm": 430, "reflectance_percent": 33}, "interband_ε2": {"0.5 eV": 105, "0.75 eV": 63, "1 eV": 34, "1.25 eV": 23, "1.5 eV": 20, "2 eV": 13, "3 eV": 9.0, "5 eV": 13}, "plasmonic_quality_−ε1/ε2_at_633_nm": 0.15, "colour_CIELAB": {"L*": 72, "a*": 3, "b*": 12, "C*": 12}, "sunlight_absorbed_by_an_opaque_piece_percent": 45, "daylight_through_a_10_nm_film_percent": 37, "width_of_hyperbolic_range_eV": 0.0, "absorption_of_a_small_sphere_in_water_um2_per_um3": {"400 to 700 nm": 18, "700 to 1350 nm": 6.5}, "mean_interband_ε2_from_800_to_2500_nm": 45}, "ground_state": {"method": "r²SCAN", "program": "dft", "energy_above_hull_meV_per_atom": 59, "magnetic_order": "none"}, "notes_on_the_results": {"notes": ["The free electrons' plasma energy is 2.94 eV (3.4 across c and 1.6 along c). The plasmon is given for light polarised across c, where the crystal conducts best. That polarisation's ε₁ first rises through zero at 2.13 eV, but with an ε₂ of 12 that is too damped to count as a plasmon. The lowest zero that is sharp, or has little loss, is the plasmon at 12.20 eV.", "Up to 8 eV, the mean ε₂ of the transitions between bands has a local peak of 17 at 4.4 eV. For light polarised across c, the ε₂ of the transitions between bands is already over 1 at 0.3 eV, the lowest energy that is looked at, so no onset is given. A clear window, in which it stays under 1 just above the plasmon, is looked for only where the plasmon lies under 5 eV.", "At 633 nm, depending on the polarisation, it reflects 50% across c and 54% along c, a contrast of 5 points by the unrounded values.", "Between 0.5 and 5 eV, a small sphere of it in water absorbs with its most prominent peak at 2.40 eV, where its cross-section for each volume is 21 μm² per μm³ and ε is 1.2 + 9.0i. By 5 eV that cross-section has risen further, to 40. The sphere's plasmon needs ε₁ near −3.5 and a small ε₂.", "From 0.3 eV, the lowest energy that is looked at, to 0.58 eV, ε₁ is negative for one polarisation and positive for another, and that is the widest of several such stretches. But to count as hyperbolic it has to be larger in size than ε₂ in both, and no such range is 0.05 eV wide. Within that stretch it comes nearest at 0.30 eV, where ε is −83 + 152i across c and 116 + 101i along c.", "The remaining notes are on the crystal's structure and ground state.", "Another structure of this formula, one from Alexandria in space group P-3m1, lies 51 meV per atom below the crystal."]}, "run_times": {"this_property": ["r²SCAN single point with independent-particle optics (6 atoms, 588 k-points, 147-point k-mesh for the optics, 100 bands, k·p interpolation between the k-points): 57 s on 4 vCPUs (Intel Xeon)."]}}